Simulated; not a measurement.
{"formula": "CsBaHgF6", "space_group": "Imma", "property": "orbital make-up of the electronic states", "method": {"name": "r²SCAN, with Löwdin's projections of the states", "program": "our DFT code", "known_error": "In our tests on 61 crystals, our DFT code and VASP agreed within 0.05 eV on a centre and 1 point on a share nine times in ten, but another choice of orbitals often changes a share by 10 to 60% of itself, and typically moves a centre by 0.1 eV, or by 0.3 for an early metal's d and 0.7 for a metal's p."}, "notes": ["Our DFT code projects the states on free atoms' orbitals, made orthogonal by Löwdin's method, and our own script averages over energy, so counts and shares are approximate.", "A shell's centre is the mean energy of the middle 80% of its filled states, over all its element's atoms, and its marks are the means around their 10% and 90% points. Its count includes its share of the bonds, so a formally empty shell has one too.", "What a shell has below the lowest energy that is counted, as in the 2s bands of N, O and F, is left out, so its count can be short.", "The shares of the highest filled and the lowest empty state are means over any states that are degenerate with them. Those within 0.3 eV can differ, since a flatter band nearby can outweigh that state.", "The rest of the states lies in shells that aren't named, such as most elements' outer s, or in no orbital, as between the atoms. Most metals' empty p shells aren't projected on, so their neighbours' counts and shares take in part of that weight.", "The empty d shell of Ba is projected on for the shares, and not for the counts.", "The empty d shell of Cs isn't projected on, so the other atoms' shares take in part of that weight.", "The d shell of Ba is wide enough to take in part of the neighbours' states, so its weight in the filled states can be too high.", "These states are calculated without spin–orbit coupling, which would split Ba 5p, Cs 5p and Hg 5d.", "The remaining notes are on the crystal's structure and ground state.", "r²SCAN can choose the wrong magnetic order, or give one to a crystal that really has none."], "structure": {"cell": {"a": 8.315, "b": 8.453, "c": 10.872}, "sites": [["Cs", "4e", 0, 0.25, 0.655], ["Ba", "4c", 0.25, 0.25, 0.25], ["Hg", "4a", 0, 0, 0], ["F", "4e", 0, 0.25, 0.1005], ["F", "4e", 0, 0.25, 0.3849], ["F", "16j", 0.1759, 0.0381, 0.8666]], "relaxed_in": "r²SCAN", "starting_structure": "a calculated one from the Alexandria database"}, "values": {"filled_shells": {"Cs 5p": {"electrons_per_atom": 6.0, "centre_eV": -5.01, "lower_mark_eV": -5.3, "upper_mark_eV": -4.5}, "Ba 5p": {"electrons_per_atom": 5.9, "centre_eV": -8.96, "lower_mark_eV": -9.1, "upper_mark_eV": -7.6}, "Hg 5d": {"electrons_per_atom": 9.5, "centre_eV": -4.86, "lower_mark_eV": -6.0, "upper_mark_eV": -1.2}, "F 2p": {"electrons_per_atom": 5.7, "centre_eV": -1.82, "lower_mark_eV": -4.3, "upper_mark_eV": -0.5}}, "shares_within_0.3_eV_of_the_valence_band_top_percent": {"F 2p": 77, "Hg 5d": 19, "Ba 5d": 1, "the rest": 4}, "shares_within_0.3_eV_of_the_conduction_band_bottom_percent": {"F 2p": 65, "Hg 5d": 33, "the rest": 2}, "shares_of_the_highest_filled_state_percent": {"F 2p": 67, "Hg 5d": 31, "the rest": 2}, "shares_of_the_lowest_empty_state_percent": {"F 2p": 64, "Hg 5d": 33, "Ba 5d": 1, "the rest": 2}}, "ground_state": {"method": "r²SCAN", "program": "our DFT code", "energy_above_hull_meV_per_atom": 29, "magnetic_order": "antiferromagnetic"}, "notes_on_the_results": {"notes": ["Energies are from the valence-band top, and states are counted down to −12 eV, or −17 for Cs 5p, Ba 5p and Hg 5d. A shell may have gaps between its marks, so its centre is a mean and needn't be a level. Weight in a distant band can pull a mark far out, and the centre too.", "The highest energy at which Cs 5p holds most of the states is −4.78 eV, and the next band begins 0.55 eV above that. The highest energy at which Ba 5p holds most of the states is −8.68 eV, and the next band begins 2.00 eV above that.", "The remaining notes are on the crystal's structure and ground state.", "At its size, the gap in r²SCAN is typically 20 to 40% too narrow, by our tests, and can be under half the real one."]}, "run_times": {"this_property": ["Our DFT code, r²SCAN single point with density of states, 2 runs (18 atoms, 5×5×5 k-mesh, 10×10×10 k-mesh for the density of states, spin-polarised): 3.4 to 3.9 min each on 16 vCPUs (Intel Xeon).", "Of these, the runs added for the analysis of the shells (methods run: r²SCAN) used 55 vCPU-minutes.", "Of these, the runs added for the analysis of the band edges (methods run: r²SCAN) used 62 vCPU-minutes.", "A calculation may also rest on runs that weren't added for it."]}}